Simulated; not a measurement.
{"formula": "YAg2", "space_group": "I4/mmm", "property": "relaxed structure and ground state", "method": {"name": "vdW-DF-cx", "program": "VASP 6.6.1", "in_general": "The crystal is relaxed with density functional theory in VASP, a plane-wave PAW code, using vdW-DF-cx, a nonlocal van der Waals functional, with spin. DFT starts from a learned potential's guess (PET-MAD or PET-OMat) where that lies near the starting structure, and from the starting structure too where the guess goes far. A few collinear magnetic orders are tried wherever a moment survives, and the relaxation keeps the starting symmetry unless such an order lowers it. All this is at 0 K, for perfectly ordered crystals, without zero-point energy, spin–orbit coupling or a Hubbard U. VASP gives the energies, forces and stresses, and our own optimiser moves the atoms and the cell, with the stress corrected for the finite cutoff."}, "values": {"volume_Å3_per_atom": 20.62, "density_g_per_cm3": 8.18, "formation_energy_eV_per_atom": -0.361, "band_gap_eV": 0.0, "magnetic_order": "none"}, "structure": {"cell": {"a": 3.682, "c": 9.123}, "sites": [["Y", "2a", 0, 0, 0], ["Ag", "4e", 0, 0, 0.3295]], "relaxed_in": "vdW-DF-cx", "starting_structure": "a calculated one from the Materials Project", "before_relaxation": {"space_group": "I4/mmm", "cell": {"a": 3.72, "c": 9.217}, "sites": [["Y", "2a", 0, 0, 0], ["Ag", "4e", 0, 0, 0.3293]]}}, "notes_on_the_results": {"notes": ["Relaxed YAg₂: space group I4/mmm, 3 atoms in the primitive cell, 20.62 Å³ per atom, 8.18 g/cm³", "Neighbours: Y has 10 Ag (2 at 3.01 and 8 at 3.03 Å) and 4 Y at 3.68 Å. Ag has 5 Ag (4 at 2.98 and 1 at 3.11 Å) and 5 Y (1 at 3.01 and 4 at 3.03 Å).", "Formation energy: −0.361 eV per atom, from hcp Y (space group P6_3/mmc) and fcc Ag (space group Fm-3m).", "Magnetism: no moments. No lower state came from starting with parallel spins.", "Band gap (vdW-DF-cx): none, so it is a metal. The density of states at the Fermi level, averaged over about 0.1 eV, is 0.40 per eV per atom."]}, "run_times": {"this_calculation": ["VASP, vdW-DF-cx single point, 3 runs (3 atoms, light settings): from 23 s (400 k-points) to 42 s (400 k-points, spin-polarised) on 16 vCPUs, summing to 97 s.", "The learned potential PET-OMat, finite-difference Hessian to precondition DFT's relaxation, 2 runs (3 atoms): 8 to 11 s each on 4 vCPUs (AMD EPYC).", "VASP, vdW-DF-cx relaxation, 2 runs (3 atoms): 2.1 min (288 k-points, 4 steps) and 3.4 min (1,728 k-points, 3 steps) on 16 vCPUs.", "VASP, vdW-DF-cx single point with band energies (3 atoms, 864 k-points, bands at 153 k-points): 2.1 min on 16 vCPUs (Intel Xeon).", "Together these used 2.5 vCPU-hours."]}}